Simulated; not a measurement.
{"fragment": "H2", "formula": "H2", "covered_by": "Cl*, 11 in the cell, or 9.5 a nm²", "face": "NiSi₂(111)", "about": "Part of a network of reactions for the thermal atomic layer deposition of NiSi2 on itself. The slab was cut from the crystal at rev-vdW-DF2's lattice (a = 5.437 Å), and is 10.9 Å thick, with its lowest 50% of atoms held and Si outermost. In rev-vdW-DF2 it had the lowest surface energy of 18 endings of 9 low-index faces that aren't polar, each in its smallest cell, at chemical potentials midway between those of the film's equilibria with its two neighbouring solids. In rev-vdW-DF2's tests of this slab with Cl, CO and an adatom, a finer k-mesh than the energies' moved an energy of adsorption by up to 0.02 eV (2.5%), a wider cell (where the site was the same) by 0.009 eV (1.1%), and more held layers by 0.01 eV (1.2%), where the percentages are of those energies' mean size.", "method": "Plane-wave PAW DFT in our DFT code. rev-vdW-DF2 made the structures and vibrations, from starts that learned potentials proposed, and r²SCAN+rVV10, optB88-vdW and RPBE are single points on those structures. optB88-vdW is close kin to rev-vdW-DF2, so their agreement shows little. RPBE has no dispersion, so it binds large fragments too weakly, to the slab and to each other. A star marks what is adsorbed. Energies are electronic, with no zero-point energy unless they say so. PET-MAD ran with D3 dispersion. The slab is Ni36Si72, with its lowest 54 atoms held, in a cell of 1.15 nm² by 27.5 Å, with a dipole correction. Its k-mesh is 2×2 shifted for structures and 3×3 shifted for energies, which are extrapolated from a Gaussian smearing of 0.2 eV. Each energy had a search for lower electronic states. rev-vdW-DF2's also tested for a magnet, and the other methods have spin only where it found one. In a bond or a structure the slab's atoms are marked (s) and the layer's (l), and z is from the slab's highest atom under the layer alone. Atoms count as bonded within 1.22 times the sum of their covalent radii plus 0.1 Å, and hollows of different stacking aren't told apart. Wavenumbers are with the slab held still, so by the reduced mass the stretch of a bond to one of its atoms is too low, by up to about half where that atom is much the lighter. The layer is held still too, so the stretch of a heavy atom's bond to one of its light atoms can be several times too low. The layer's copies are spectators, and whatever the equation names is added to them. Every structure has that same count, which stay whole on the slab but are arranged anew, and its energy is taken against the layer alone, as its own search arranged it, which needn't be the lowest way. What is added can squeeze the spectators into the rest of a small cell, which can cost more than on a wide face at this coverage. Only a metal atom that is added, bare or in a complex, may bond to spectators, and not if one of its ligands is their like. Any other bond to one counts as another species, and so as another step. Whether such a layer would form, or last at a process's temperature, isn't tested here.", "the_layer_alone_in_rev-vdW-DF2": {"copies_by_their_bonds": {"Cl to 1 Si": 9, "Cl to 1 Ni and 1 Si": 2}, "it_rebuilds_the_face": "It moves atoms of the slab by up to about 1.1 Å."}, "known_errors": ["Against 9 binding energies of H, O and small molecules on Ru, Rh and Ir, derived from measurements, the mean absolute error was 0.33 eV (29% of the mean size) in rev-vdW-DF2, 0.49 (43%) in r²SCAN+rVV10, 0.33 (29%) in optB88-vdW and 0.29 (25%) in RPBE. In rev-vdW-DF2, all of them were too strong. RPBE's error is mostly that of NH₃ and two alkanes, which it binds too weakly or not at all. In rev-vdW-DF2, 7 differences between them of over 0.2 eV (0.61 on average) were 25% off, and 100% had the right sign. So rev-vdW-DF2 missed our pass mark (0.2 eV and 25%, with differences under 50% off and 85% right in sign). Trends between faces are barely tested. No measured case had a halogen, a precursor or a large ligand, or was on Mo or a compound.", "That check is of clean faces. Among spectators only two values were checked, water's binding among O on Ru and CO's barrier to burning among O on Rh (with 0.44 of a layer, against the measured 0.5), and the mean absolute error was 0.18 eV (20% of the mean size) in rev-vdW-DF2, 0.33 (37%) in r²SCAN+rVV10, 0.18 (21%) in optB88-vdW and 0.27 (30%) in RPBE. These are too few for a pass.", "A lower arrangement may exist. A fragment that is no step's reactant has seldom had such a start.", "Of 161 random states and tops on covered faces, a search twice as long from another seed found one lower by over 0.1 eV for 29 (18%), by 1.12 eV at most, and only a higher one for 25. It found one for 1 of the 2 that had none.", "In 14 random cases with no spin in the narrower cells, VASP's r²SCAN+rVV10 gave the saddles' heights over their two ends within 0.008 eV of this program's on average (1.0% of their mean size), and 0.04 eV at worst."], "search": "The learned potential PET-MAD relaxed 112 starts, and then 64 changes to the lowest. The starts brought the free molecule down onto the layer or into a hole in it, or took its poses from the clean face, so a lower form may lie behind a barrier. Some were set aside, as it left the surface (4 starts). Another learned potential relaxed the lowest again. DFT relaxed 5 of the proposed structures.", "reaction": "H2(g) → H2*", "its_energy_eV": {"covered": {"rev-vdW-DF2": -0.05, "r²SCAN+rVV10": -0.04, "optB88-vdW": -0.07, "RPBE": 0.01, "range": "0.08 eV, of values near zero (0.03 eV without RPBE)", "signs": "too near zero to tell"}, "clean": {"rev-vdW-DF2": -0.05, "r²SCAN+rVV10": -0.04, "optB88-vdW": -0.06, "RPBE": 0.02}}, "rise_from_the_clean_face_eV": {"rev-vdW-DF2": 0.0, "r²SCAN+rVV10": 0.0, "optB88-vdW": -0.01, "RPBE": -0.01, "range": "0.01 eV, of values near zero (0.01 eV without RPBE)", "signs": "too near zero to tell"}, "in_rev-vdW-DF2": {"bonded": "it lies clear of the slab", "bonded_on_the_clean_face": "no bond to the slab", "bonds_to_the_slab_Å": "none, and the nearest contact is 4.81 Å", "own_bonds_Å": {"H1–H2": 0.75}, "bader_charge_e": -0.0, "bader_charges_e": {"H1": 0.01, "H2": -0.01}, "work_function_eV": {"the_layer_alone": 5.68, "with_it": 5.68}, "wavenumbers_cm-1": "79 96 123 129 142 4290", "to_the_nearest_spectators_Å": ["H1–Cl(l) 3.27", "H1–Cl(l) 3.32", "H1–Cl(l) 3.37"], "structure_Å": "H1 0.00 0.00 3.69; H2 -0.01 -0.01 4.44; Cl(l) -0.08 2.39 1.46; Cl(l) 2.24 -0.91 1.42; Cl(l) -2.31 -0.80 1.36"}, "notes_on_the_results": {"doubts": ["H2*, with the layer, moves an atom of the slab by about 1.06 Å, so it doesn't simply lie on the face as that was cut."]}, "run_times": ["a search for a fragment's layers with the learned potential PET-MAD (126 atoms): 3,204 s on 16 vCPUs (AMD EPYC).", "anneals by molecular dynamics, and relaxations with a learned potential, and not DFT (119 atoms): 71 s on one shared H100.", "relaxations with a learned potential, and not DFT, 2 runs (119 to 121 atoms): 1 s each on one shared H100.", "rev-vdW-DF2 relaxation of a slab in our DFT code, 10 runs (119 to 121 atoms): 50 to 452 s each on 16 vCPUs (AMD EPYC, Intel Xeon).", "rev-vdW-DF2 single point on a slab in our DFT code, with a search for lower electronic states, 3 runs (119 to 121 atoms): 62 to 1,040 s each on 16 vCPUs (AMD EPYC, Intel Xeon).", "a search for a fragment's poses with the learned potential PET-MAD (110 atoms): 163 s on 16 vCPUs (Intel Xeon).", "a search for a fragment's poses among spectators with the learned potential PET-MAD (121 atoms): 489 s on 16 vCPUs (AMD EPYC).", "r²SCAN+rVV10 single point on a slab in our DFT code, with a search for lower electronic states, 2 runs (119 to 121 atoms): 275 to 440 s each on 16 vCPUs (AMD EPYC, Intel Xeon).", "optB88-vdW single point on a slab in our DFT code, with a search for lower electronic states, 2 runs (119 to 121 atoms): 88 to 90 s each on 16 vCPUs (AMD EPYC).", "RPBE single point on a slab in our DFT code, with a search for lower electronic states, 2 runs (119 to 121 atoms): 66 s each on 16 vCPUs (AMD EPYC).", "rev-vdW-DF2 force constants of an adsorbate by finite differences in our DFT code (121 atoms): 193 s on 16 vCPUs (AMD EPYC)."]}